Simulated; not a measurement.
{"formula": "LaInTeO6", "space_group": "P-31c", "property": "Bader charges", "method": {"name": "r²SCAN, with Bader's analysis of the density", "program": "our DFT code", "known_error": "In our tests on over 100 crystals, our DFT code's and VASP's mean charges of an element differed by 0.01 e in the median, and by about 0.3 e at most, in perchlorates, where our DFT code's match a calculation with all the electrons."}, "notes": ["A Bader charge is not an oxidation state: in a salt it's usually smaller, and in an alloy it also counts how the atoms share the space.", "Our own script averages the atoms' charges, and gives any maximum of the density on a bond between two like atoms of a non-metal or metalloid to those atoms.", "The values leave out spin–orbit coupling.", "The remaining notes are on the crystal's structure and ground state.", "The gap in r²SCAN is typically 20 to 30% too narrow, by our tests."], "structure": {"cell": {"a": 5.41, "c": 10.24}, "sites": [["La", "2b", 0, 0, 0], ["In", "2c", "1/3", "2/3", 0.25], ["Te", "2d", "2/3", "1/3", 0.25], ["O", "12i", 0.0322, 0.381, 0.6424]], "relaxed_in": "r²SCAN", "starting_structure": "a calculated one from the Alexandria database"}, "values": {"mean_charges_e": {"La": 2.31, "In": 1.99, "Te": 3.43, "O": -1.29}, "mean_basin_volumes_Å3": {"La": 19.5, "In": 11.8, "Te": 8.5, "O": 15.0}}, "ground_state": {"method": "r²SCAN", "program": "our DFT code", "energy_above_hull_meV_per_atom": 11, "magnetic_order": "none"}, "run_times": {"this_property": ["Our DFT code, r²SCAN single point with Bader charges (18 atoms, 196 k-points): 25 s on 4 vCPUs (AMD EPYC)."]}}